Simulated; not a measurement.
{"formula": "RaSr3Sn4O12", "space_group": "Amm2", "property": "relaxed structure and formation energy", "method": {"name": "r²SCAN", "program": "dft", "known_error": "On oxides and halides in our tests, it missed measured formation enthalpies by 0.07 eV per atom and volumes by 1% on average."}, "notes": ["A learned potential took the relaxation's first steps, and DFT finished it. No distortion of lower symmetry was looked for, except any that an order of spins or orbitals brings, so the crystal may be unstable against one.", "The values with spin–orbit coupling rest on a further run, with no atom moved. All the others leave it out.", "The hull is built from a list of measured and predicted phases of these elements, in the same method. Most of those were relaxed by a learned potential and then loosely by DFT, which in a few left the potential's cell as it was.", "A label such as Sr1 counts that element's sites, in the structure's order.", "The formation energy is relative to bcc Ra, fcc Sr (ferromagnetic in r²SCAN, unlike the real metal; the moments lower that metal by about 8 meV per Sr atom), grey Sn and O₂ molecules.", "Nearly all the compounds of Ra from which the hull is built are copies of like elements' compounds, so a missing competing phase is likelier than usual.", "Radium has no stable isotope, so this crystal is radioactive.", "The gap of an oxide of Zn, Cd, In or tetravalent Sn in r²SCAN is often half the real one."], "caution": "Some of these results are doubtful; see the notes after them.", "values": {"formation_energy_eV_per_atom": -2.435, "energy_above_hull_meV_per_atom": 17, "cohesive_energy_eV_per_atom": 5.13, "band_gap_eV": 2.2, "density_g_per_cm3": 7.04, "volume_Å3_per_atom": 13.62, "magnetic_order": "none", "formation_energy_with_spin_orbit_eV_per_atom": -2.43, "band_gap_with_spin_orbit_eV": 2.2, "dimensions_of_bonding": 3, "is_polar": true, "nearest_neighbours_Å": {"Sn–O": 2.04, "Sr–O": 2.56, "Ra–O": 2.81}, "neighbours": {"Ra": "12 O at 2.81 to 3.24 Å [RaO₁₂ cuboctahedron]", "Sr1": "12 O (4 at 2.56 to 2.60 and 8 at 3.02 to 3.19 Å) [SrO₁₂ cuboctahedron]", "Sr2": "12 O (8 at 2.66 to 2.73 and 4 at 3.15 to 3.28 Å) [distorted SrO₁₂ cuboctahedron]", "Sr3": "12 O at 2.60 to 3.21 Å [distorted SrO₁₂ cuboctahedron]", "Sn": "6 O at 2.04 to 2.08 Å [SnO₆ octahedron, angles 87 to 94°]", "O1": "2 Sn at 2.06 Å (158° apart), 3 Sr (1 at 2.56, 1 at 2.93 and 1 at 3.28 Å) and 1 Ra at 2.85 Å", "O2": "2 Sn at 2.07 Å (162° apart), 3 Sr (1 at 2.63, 1 at 2.73 and 1 at 3.05 Å) and 1 Ra at 3.24 Å", "O3": "2 Sn at 2.08 Å (163° apart), 2 Sr at 2.60 and 3.19 Å and 2 Ra at 2.81 and 3.01 Å", "O4": "2 Sn at 2.04 Å (159° apart) and 4 Sr (2 at 2.60 to 2.66 and 2 at 3.15 to 3.21 Å)", "O5": "2 Sn at 2.06 Å (173° apart), 3 Sr (1 at 2.73, 1 at 2.90 and 1 at 3.02 Å) and 1 Ra at 2.86 Å"}, "shortest_distances_of_other_pairs_Å": {"Sr–Sn": 3.48, "Ra–Sn": 3.53}, "lowest_mixture_of_other_formulas": [{"formula": "SrSnO3", "space_group": "Pnma", "share_of_atoms": 0.75, "formation_energy_eV_per_atom": -2.482, "structure_is_from": "the Materials Project"}, {"formula": "RaSnO3", "space_group": "Pm-3m", "share_of_atoms": 0.25, "formation_energy_eV_per_atom": -2.365, "structure_is_by_analogy": true}], "energy_above_that_mixture_meV_per_atom": 17}, "structure": {"cell": {"a": 8.135, "b": 8.132, "c": 8.238}, "sites": [["Ra", "2a", 0, 0, 0], ["Sr", "2a", 0, 0, 0.4985], ["Sr", "2b", 0.5, 0, 0.0076], ["Sr", "2b", 0.5, 0, 0.5109], ["Sn", "8f", 0.2536, 0.2493, 0.7537], ["O", "4c", 0.2143, 0, 0.7266], ["O", "4c", 0.2919, 0, 0.267], ["O", "4d", 0, 0.2161, 0.2661], ["O", "4e", 0.5, 0.2037, 0.7543], ["O", "8f", 0.2613, 0.236, 0.0037]], "relaxed_in": "r²SCAN", "before_relaxation": {"source": "a guess, made by putting other elements into another crystal's structure, with its cell estimated from like compounds, by learned potentials and a fit to DFT's volumes", "space_group": "Pm", "cell": {"a": 5.77, "b": 8.18, "c": 5.773, "beta": 90.09}, "sites": [["Ra", "1a", 0, 0, 0], ["Sr", "1a", 0.4902, 0, 0.4888], ["Sr", "1b", 0.4975, 0.5, 0.5272], ["Sr", "1b", 0.9922, 0.5, 0.0327], ["Sn", "2c", 0.4961, 0.254, 0.0097], ["Sn", "2c", 0.9968, 0.2536, 0.5124], ["O", "1a", 0.5346, 0, 0.0308], ["O", "1a", 0.9388, 0, 0.5071], ["O", "1b", 0.0573, 0.5, 0.5111], ["O", "1b", 0.4322, 0.5, 0.989], ["O", "2c", 0.2251, 0.2328, 0.2397], ["O", "2c", 0.2769, 0.2171, 0.7307], ["O", "2c", 0.7223, 0.2855, 0.2848], ["O", "2c", 0.7738, 0.2819, 0.7879]]}}, "notes_on_the_results": {"notes": ["The crystal's relaxation began in space group Pm with 20 atoms in the primitive cell, and ended within 0.03 Å of the higher symmetry of space group Amm2.", "Through its 12 O, Ra shares faces with 6 Sr and 8 Sn, and corners with 4 Ra and 8 Sr. Through its 12 O, Sr1 shares faces with 4 Ra, 2 Sr and 8 Sn, and corners with 12 Sr. Through its 12 O, Sr2 shares faces with 2 Ra, 4 Sr and 8 Sn, and corners with 12 Sr. Through its 12 O, Sr3 shares faces with 6 Sr and 8 Sn, and corners with 8 Ra and 4 Sr. Through its 6 O, Sn shares faces with 2 Ra and 6 Sr, and corners with 6 Sn (Sn–O–Sn 158 to 173°).", "Another structure of this formula, one built by analogy with a form of BaSr₃Sn₄O₁₂, in space group Pm, is level with the crystal, and has nearly the same volume.", "No moments survive from a start with parallel spins.", "Whether the band gap is direct is left open, since the calculated cell is nearly 2 copies of a smaller one, whose bands it folds together."]}, "run_times": {"relaxation_and_ground_state": ["The learned potential PET-MAD, first guess at the structure, which DFT may not use (20 atoms): 18 s on 4 vCPUs (AMD EPYC).", "r²SCAN single point, 2 runs (20 atoms): 20 s (24 k-points) and 2.6 min (36 k-points, spin-polarised) on 4 vCPUs (Intel Xeon).", "r²SCAN relaxation, 3 runs (20 atoms): from 46 s (150 k-points, 2 steps) to 51 s (36 k-points, 13 steps) on 16 vCPUs, summing to 2.4 min.", "r²SCAN single point with band energies, 2 runs (20 atoms, 36 k-points): 9 s (bands at 30 k-points) and 46 s (bands at 98 k-points) on 16 vCPUs.", "r²SCAN+SOC single point with band energies (20 atoms, 24 k-points, bands at 12 k-points): 64 s on 16 vCPUs (Intel Xeon).", "Together these used 84 vCPU-minutes."]}}